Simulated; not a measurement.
{"material": "amorphous SiO₂/largely crystalline HfO₂ with an oxide layer of 50% Gd and 50% Nb", "family": "dipole layers between amorphous silica and largely crystalline hafnia", "design": {"dopant": "Nb", "codopant": "Gd", "share": 50}, "added_cations_1e14_per_cm2": {"Gd": 3.63, "Nb": 3.63}, "method": "Learned potentials made this structure. NEP89 quenched the two films, and PET-MAD relaxed them, and then, with every mass set to 25 u, melted the middle of the stack at 5000 K, held it at 3200 K for 4.5 ps, cooled it to 1400 K in 9 ps and then to 100 K, and relaxed it. r²SCAN in VASP at 420 eV (PAW, Γ point, dipole correction) then relaxed it for up to 12 steps, towards 0.12 eV/Å. Atoms tagged 0 stayed where the potentials put them, and those tagged 2 moved as one body. A threshold shift is the vacuum step of a blank, which is the same stack with a layer of HfO₂, less this stack's. The learned potential is poor for open 4f shells, so it melted Y in place of Gd, and only the DFT relaxation tells the two apart. There Gd is trivalent, with its 4f electrons held in the core, so their levels are left out of the gap. Our DFT code has no PAW file of Eu, Gd or Yb with 4f in the core, so VASP calculated these cells. The undoped ones are our DFT code's.", "check_against_measurements": "This method missed its check: for six elements, differences between mean shifts were 0.32 V off, where 0.25 was allowed and predicting no change gives 0.44. That supports a large change's direction, and not its size. The other quantities are unchecked. Measured with Gd alone, in other stacks: about −0.35 V from a cap of unknown dose, though +0.11 V without the gate's silicon overlayer (Caraveo-Frescas et al., Applied Physics Letters, 2012). No measured shift was compared for Nb.", "limits": "There is no silicon channel, gate metal or fixed charge, and the layer was put at the interface by hand. The potentials have no explicit long-range electrostatics. PET-MAD's energies favour large dipoles more than r²SCAN's do, so it probably exaggerates differences between layers. The slab's free faces can set its gap. The melt's height is fixed by an assumed volume for each oxide, which the added thickness mostly repeats.", "note": "This is one small glass. Its step scatters from glass to glass by 0.6 to 1.2 V, depending on the layer, so only the mean of many is a prediction. A state's shares are of its weight inside VASP's PAW spheres, and another division would give other shares.", "zero_of_the_shifts": "The blank only adds HfO₂ to HfO₂, which should shift nothing, yet its vacuum step lies 0.26 ± 0.05 V from that of the stack with no layer, for an unknown cause. So the zero of these shifts is unsure by about that much, and those from the blank were mostly more negative than the measured ones. This layer's mean shift is negative from the blank and positive from the stack with no layer, so the calculation doesn't show which way it moves a threshold.", "threshold_shift_of_all_cells_V": {"mean": -0.213, "standard_error": 0.074, "cells": 127, "mean_from_the_stack_with_no_layer": 0.05}, "r2SCAN": {"vacuum_step_hafnia_less_silica_eV": -0.299, "slab_gap_eV": 3.762, "highest_filled_state_shares": {"O": 0.92, "Si": 0.0, "Hf": 0.05, "Gd": 0.01, "Nb": 0.02}, "lowest_empty_state_shares": {"O": 0.18, "Si": 0.0, "Hf": 0.04, "Gd": 0.06, "Nb": 0.72}, "threshold_shift_V": -0.155, "largest_force_left_eV_per_angstrom": 0.107, "dopants": {"Gd": {"effective_coordination_number": 5.39, "oxygen_bond_angstrom": 2.294, "share_of_its_oxygens_on_Si": 0.16, "share_of_its_oxygens_on_Hf": 0.58}, "Nb": {"effective_coordination_number": 4.56, "oxygen_bond_angstrom": 1.933, "share_of_its_oxygens_on_Si": 0.11, "share_of_its_oxygens_on_Hf": 0.56}}, "Si_O_Si_bridges": 45, "oxygens_on_one_Si": 6, "O_O_bonds": 0}, "structure_from_the_learned_potentials": {"cell_angstrom": [10.5, 10.5, 30.0], "elements": "O O Si Si Si O O O Si O O Si O O Si O Si O Si Si O O O O O Si O Si O O O O Si O Si Si O O Si O O O O Si O O O O O O Si O O Si O O O O O O Si O Si O Si Si O O O Si Si O O O O O O O Hf O O Hf O Hf O Hf Hf O Hf O Hf Hf O O Hf O O O Hf O O O O O O Hf O O Hf O O Hf O O Hf O Hf O Hf O Hf Hf Hf O Hf O Hf O O O Hf O O O O O O O O O Hf O O Hf O O O O Gd O O O O O Nb O Gd O Gd O Nb Gd Nb O O Nb O O", "tags": "111000111001100110111010000111100000001000100111101011110011111010111000221111211121221112211211222122211221112111112111122122111212121122111112111111111111111111111111", "positions_angstrom": [[5.326, 8.828, 10.882], [9.091, 0.523, 11.137], [0.398, 5.89, 10.922], [5.177, 0.056, 7.047], [10.236, 8.836, 7.433], [8.065, 0.122, 8.746], [4.62, 2.304, 12.618], [1.416, 0.013, 10.628], [7.808, 1.564, 11.37], [1.141, 4.42, 7.826], [4.697, 5.555, 5.866], [4.06, 2.082, 11.101], [8.271, 2.823, 10.449], [2.021, 5.082, 5.462], [1.091, 3.98, 6.26], [0.588, 9.079, 12.729], [4.485, 8.548, 12.295], [6.965, 6.523, 7.01], [8.983, 9.938, 9.896], [4.78, 4.49, 9.605], [1.294, 6.421, 9.689], [5.476, 10.496, 8.61], [8.034, 6.627, 9.422], [4.266, 1.364, 6.648], [8.49, 2.088, 7.017], [3.159, 6.142, 5.992], [2.283, 10.496, 5.676], [5.429, 10.294, 10.199], [10.171, 4.61, 10.335], [2.487, 2.379, 10.761], [5.346, 5.542, 10.666], [9.384, 10.019, 6.637], [2.674, 8.983, 6.19], [4.204, 9.258, 6.767], [2.622, 1.268, 6.66], [8.585, 3.684, 6.673], [8.774, 4.814, 7.854], [2.877, 6.382, 7.579], [1.618, 1.362, 9.741], [6.706, 0.15, 6.44], [2.934, 7.616, 5.308], [1.292, 8.655, 7.021], [2.253, 0.515, 13.121], [8.154, 0.487, 7.168], [1.854, 2.555, 6.081], [8.111, 8.823, 10.679], [3.186, 4.66, 9.47], [4.707, 9.597, 13.46], [5.004, 2.984, 10.152], [9.471, 7.399, 7.24], [5.969, 2.957, 13.358], [7.084, 4.106, 6.082], [7.319, 6.596, 11.998], [9.882, 3.056, 10.636], [6.556, 0.707, 10.878], [4.846, 7.013, 12.758], [10.009, 3.853, 5.827], [5.543, 4.683, 8.23], [8.409, 3.015, 16.236], [9.793, 7.011, 11.359], [8.25, 7.25, 10.872], [5.951, 4.563, 13.044], [1.854, 9.863, 12.049], [2.164, 1.002, 8.22], [5.857, 5.912, 12.141], [2.068, 5.464, 8.642], [0.216, 2.148, 9.55], [4.069, 0.526, 10.698], [7.298, 2.186, 12.806], [8.352, 6.4, 7.872], [6.032, 5.204, 6.756], [10.206, 9.215, 9.013], [9.359, 3.282, 23.047], [1.853, 10.142, 22.429], [9.994, 1.752, 21.021], [7.624, 4.453, 21.047], [5.591, 5.019, 16.283], [5.007, 5.68, 21.806], [3.295, 8.542, 22.877], [7.181, 4.512, 18.244], [7.402, 6.822, 22.185], [6.585, 3.072, 17.003], [9.937, 8.626, 24.692], [5.817, 3.652, 21.652], [1.883, 1.547, 24.354], [3.064, 1.506, 22.691], [6.301, 6.479, 17.468], [4.737, 3.598, 19.947], [3.448, 4.948, 19.089], [4.112, 3.324, 22.843], [8.67, 1.363, 22.843], [0.659, 0.066, 20.612], [9.983, 6.721, 19.061], [6.794, 4.698, 23.588], [5.894, 10.363, 21.738], [2.219, 3.272, 18.985], [9.75, 6.976, 22.806], [7.196, 7.689, 24.618], [5.921, 6.562, 23.667], [10.167, 5.069, 21.061], [9.864, 10.117, 22.552], [1.488, 3.498, 22.554], [1.964, 8.594, 24.507], [7.454, 6.904, 19.305], [1.578, 7.13, 14.901], [0.61, 6.868, 24.267], [1.707, 6.758, 22.568], [2.07, 1.732, 20.913], [8.831, 8.433, 15.958], [2.348, 5.067, 20.794], [1.876, 4.973, 24.576], [3.509, 1.636, 19.247], [9.382, 10.358, 15.817], [5.305, 8.242, 17.283], [8.946, 8.544, 19.396], [6.846, 1.874, 21.966], [8.703, 5.186, 22.808], [4.416, 2.807, 17.412], [0.779, 3.34, 20.499], [4.896, 6.423, 19.148], [1.093, 6.844, 20.579], [3.007, 5.118, 22.868], [0.495, 3.33, 24.248], [5.421, 9.17, 20.021], [8.366, 8.485, 23.214], [9.879, 1.365, 24.535], [3.905, 3.952, 15.932], [4.365, 0.185, 18.027], [4.54, 1.173, 20.909], [7.363, 10.279, 23.211], [5.986, 7.318, 20.69], [9.9, 5.156, 24.588], [10.052, 10.134, 18.849], [5.38, 8.334, 22.43], [10.071, 3.949, 18.668], [2.221, 10.42, 19.272], [3.925, 6.709, 23.929], [4.291, 10.466, 23.115], [2.972, 8.069, 20.953], [0.016, 8.38, 16.931], [8.664, 5.156, 19.477], [7.783, 9.032, 20.972], [5.947, 0.022, 15.714], [0.671, 10.215, 24.141], [8.004, 6.737, 16.554], [2.966, 2.698, 14.76], [2.14, 6.82, 18.827], [0.345, 1.809, 15.531], [1.155, 2.34, 13.648], [6.798, 1.385, 18.031], [0.148, 8.578, 20.68], [2.894, 8.618, 11.882], [0.417, 1.692, 17.948], [10.288, 2.794, 12.153], [10.164, 3.083, 16.786], [9.389, 7.464, 14.248], [0.97, 6.37, 16.983], [0.394, 4.539, 15.935], [3.855, 0.494, 14.819], [7.803, 9.15, 17.729], [0.54, 7.34, 13.459], [3.571, 8.68, 18.862], [0.397, 0.065, 16.919], [2.07, 10.269, 16.189], [2.898, 5.189, 17.074], [6.128, 10.174, 17.446], [1.144, 5.8, 12.367], [5.709, 2.758, 14.951]]}, "structure_after_r2SCAN": {"cell_angstrom": [10.5, 10.5, 30.0], "elements": "O O Si Si Si O O O Si O O Si O O Si O Si O Si Si O O O O O Si O Si O O O O Si O Si Si O O Si O O O O Si O O O O O O Si O O Si O O O O O O Si O Si O Si Si O O O Si Si O O O O O O O Hf O O Hf O Hf O Hf Hf O Hf O Hf Hf O O Hf O O O Hf O O O O O O Hf O O Hf O O Hf O O Hf O Hf O Hf O Hf Hf Hf O Hf O Hf O O O Hf O O O O O O O O O Hf O O Hf O O O O Gd O O O O O Nb O Gd O Gd O Nb Gd Nb O O Nb O O", "tags": "111000111001100110111010000111100000001000100111101011110011111010111000221111211121221112211211222122211221112111112111122122111212121122111112111111111111111111111111", "positions_angstrom": [[5.272, 8.792, 10.859], [9.099, 0.502, 11.129], [0.39, 5.864, 10.884], [5.177, 0.056, 7.047], [10.236, 8.836, 7.433], [8.065, 0.122, 8.746], [4.656, 2.36, 12.554], [1.434, 0.008, 10.627], [7.813, 1.528, 11.348], [1.141, 4.42, 7.826], [4.697, 5.555, 5.866], [4.058, 2.07, 11.073], [8.254, 2.779, 10.397], [2.021, 5.082, 5.462], [1.091, 3.98, 6.26], [0.574, 9.155, 12.764], [4.472, 8.525, 12.302], [6.965, 6.523, 7.01], [8.983, 9.927, 9.891], [4.773, 4.459, 9.594], [1.261, 6.431, 9.645], [5.476, 10.496, 8.61], [8.027, 6.624, 9.416], [4.266, 1.364, 6.648], [8.49, 2.088, 7.017], [3.159, 6.142, 5.992], [2.283, 10.496, 5.676], [5.416, 10.268, 10.2], [10.149, 4.59, 10.303], [2.485, 2.383, 10.738], [5.348, 5.472, 10.682], [9.384, 10.019, 6.637], [2.674, 8.983, 6.19], [4.204, 9.258, 6.767], [2.622, 1.268, 6.66], [8.585, 3.684, 6.673], [8.774, 4.814, 7.854], [2.877, 6.382, 7.579], [1.61, 1.355, 9.738], [6.706, 0.15, 6.44], [2.934, 7.616, 5.308], [1.292, 8.655, 7.021], [2.306, 0.597, 13.105], [8.154, 0.487, 7.168], [1.854, 2.555, 6.081], [8.103, 8.814, 10.662], [3.181, 4.671, 9.482], [4.761, 9.57, 13.451], [4.98, 2.928, 10.059], [9.471, 7.399, 7.24], [6.01, 2.95, 13.32], [7.084, 4.106, 6.082], [7.315, 6.596, 11.978], [9.863, 3.032, 10.599], [6.553, 0.659, 10.89], [4.834, 6.982, 12.742], [10.009, 3.853, 5.827], [5.543, 4.683, 8.23], [8.498, 2.93, 16.087], [9.808, 6.997, 11.332], [8.263, 7.245, 10.866], [5.995, 4.565, 13.056], [1.849, 9.924, 12.092], [2.164, 1.002, 8.22], [5.866, 5.894, 12.137], [2.068, 5.464, 8.642], [0.205, 2.127, 9.514], [4.064, 0.507, 10.705], [7.328, 2.178, 12.771], [8.352, 6.4, 7.872], [6.032, 5.204, 6.756], [10.206, 9.215, 9.013], [9.476, 3.29, 22.833], [1.97, 10.15, 22.214], [10.128, 1.779, 20.818], [7.746, 4.45, 20.848], [5.729, 5.033, 16.137], [5.127, 5.692, 21.614], [3.412, 8.551, 22.663], [7.299, 4.502, 18.086], [7.51, 6.834, 21.977], [6.697, 3.05, 16.895], [10.054, 8.634, 24.478], [5.952, 3.662, 21.484], [2.0, 1.555, 24.139], [3.181, 1.514, 22.476], [6.413, 6.482, 17.319], [4.832, 3.605, 19.82], [3.561, 4.936, 18.916], [4.229, 3.332, 22.629], [8.787, 1.371, 22.628], [0.78, 0.08, 20.422], [10.072, 6.736, 18.942], [6.911, 4.706, 23.373], [6.013, 10.362, 21.536], [2.331, 3.273, 18.804], [9.866, 6.984, 22.592], [7.313, 7.697, 24.404], [6.038, 6.57, 23.452], [10.276, 5.046, 20.854], [9.981, 10.125, 22.338], [1.605, 3.506, 22.339], [2.081, 8.602, 24.293], [7.556, 6.892, 19.155], [1.762, 7.118, 14.855], [0.727, 6.877, 24.053], [1.824, 6.766, 22.354], [2.194, 1.75, 20.716], [8.904, 8.399, 15.819], [2.464, 5.073, 20.603], [1.993, 4.981, 24.362], [3.643, 1.654, 19.064], [9.447, 10.304, 15.678], [5.423, 8.227, 17.067], [9.06, 8.528, 19.255], [6.955, 1.879, 21.771], [8.82, 5.194, 22.594], [4.544, 2.894, 17.341], [0.924, 3.346, 20.324], [5.001, 6.41, 18.95], [1.191, 6.835, 20.396], [3.124, 5.127, 22.654], [0.612, 3.339, 24.033], [5.558, 9.18, 19.763], [8.483, 8.493, 22.999], [9.996, 1.374, 24.321], [4.046, 3.98, 15.811], [4.417, 0.24, 17.738], [4.652, 1.143, 20.699], [7.48, 10.287, 22.997], [6.06, 7.319, 20.496], [10.017, 5.164, 24.374], [10.134, 10.134, 18.707], [5.497, 8.342, 22.216], [10.261, 4.133, 18.331], [2.325, 10.445, 19.097], [4.042, 6.717, 23.714], [4.408, 10.474, 22.901], [3.127, 8.066, 20.749], [0.06, 8.321, 16.81], [8.766, 5.167, 19.281], [7.888, 9.048, 20.796], [6.182, 0.044, 15.592], [0.788, 10.224, 23.927], [8.155, 6.687, 16.466], [3.119, 2.645, 14.763], [2.215, 6.773, 18.648], [0.504, 1.655, 15.405], [1.253, 2.573, 13.618], [6.88, 1.408, 17.986], [0.298, 8.587, 20.49], [2.852, 8.611, 11.97], [0.502, 1.694, 17.842], [10.271, 2.754, 12.107], [10.285, 3.028, 16.597], [9.559, 7.331, 14.206], [0.954, 6.221, 16.865], [0.606, 4.351, 15.528], [3.906, 0.456, 14.89], [7.932, 9.109, 17.612], [0.717, 7.343, 13.398], [3.626, 8.675, 18.599], [0.48, -0.002, 16.804], [2.187, 10.079, 16.15], [2.986, 5.174, 16.915], [6.264, 10.17, 17.342], [1.208, 5.738, 12.285], [5.792, 2.734, 14.909]]}, "run_times": ["melt and quench of 2 cells with the learned potential PET-MAD, 64 runs (168 atoms): 2,176 to 6,065 s each on 4 vCPUs (AMD EPYC, Intel Xeon).", "r²SCAN relaxation in VASP, 128 runs (168 atoms): 936 to 8,833 s each on 16 vCPUs (AMD EPYC, Intel Xeon).", "HSE06 single point in VASP, 4 runs (168 atoms): 1,689 to 2,091 s each on 16 vCPUs (AMD EPYC)."]}